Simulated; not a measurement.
{"formula": "UIrGa", "space_group": "P-62m", "property": "magnetic ground state among collinear orders", "method": {"name": "r²SCAN", "program": "dft", "known_error": "On compounds of Ce, Yb and the actinides in our tests, it told rightly whether a magnet has a net moment or is an antiferromagnet in 29 of 41, and gave moments to 30 of 43 that have no magnetic order."}, "notes": ["The moments are spins alone, and a site's is that within a sphere whose radius is about 0.4 of its atom's shortest bond.", "A label such as Ir1 counts that element's sites, in the structure's order.", "The values with spin–orbit coupling rest on a further run, with no atom moved and the spins started along c. All the others leave it out.", "A partly filled 5f shell has several states in r²SCAN, and a calculation can end in one that is up to 0.1 eV per atom above the lowest, with another gap and another ranking of the magnetic orders. In our tests, r²SCAN's volumes for metals with moments on uranium ran from 4% too small to 7% too large.", "The moments on uranium are the spins alone, without the orbital moment, which opposes the spin and is usually as large or larger. The real moments on uranium, and their order, may be quite different, and in many such metals they vanish.", "DFT can miss strong correlation in the 5f bands of uranium, so the real states at the Fermi level may be quite different.", "r²SCAN can give a metal moments that are too large, or that the real one lacks, and can choose the wrong order."], "caution": "Some of these results are doubtful; see the notes after them.", "structure": {"cell": {"a": 7.019, "c": 3.991}, "sites": [["U", "3f", 0.4216, 0, 0], ["Ir", "1a", 0, 0, 0], ["Ir", "2d", "1/3", "2/3", 0.5], ["Ga", "3g", 0.7604, 0, 0.5]], "relaxed_in": "r²SCAN", "starting_structure": "a calculated one from the Open Quantum Materials Database"}, "values": {"magnetic_order": "antiferromagnetic", "kind_of_order_is_decided_in_this_method": true, "net_moment_μB_per_formula_unit": 0.0, "site_moments_μB": {"U": [1.91, -1.91, 1.78, -1.78], "Ir1": [0.1, -0.1]}, "with_spin_orbit": {"sizes_of_spin_moments_μB": {"U": {"from": 1.53, "to": 1.68}}}, "without_it_on_the_same_k_points": {"sizes_of_spin_moments_μB": {"U": {"from": 1.78, "to": 1.91}}}, "list_of_orders": [{"order": "the ground state's order (spins opposed in 2/3 of the U–U pairs at 3.58 Å, all at 4.07 Å, 2/3 at 5.12 Å, none at 6.88 Å and 2/3 at 6.93 Å)", "energy_meV_per_magnetic_atom": -0.2}, {"order": "parallel spins", "energy_meV_per_magnetic_atom": 0}, {"order": "spins opposed in 2/3 of the U–U pairs at 3.58 Å, all at 4.07 Å, 2/3 at 5.12 Å, 2/3 at 6.88 Å and none at 6.93 Å", "energy_meV_per_magnetic_atom": 2.8}, {"order": "spins opposed in 2/3 of the U–U pairs at 3.58 Å, all at 4.07 Å, none at 5.12 Å, 2/3 at 6.88 Å and 2/3 at 6.93 Å", "energy_meV_per_magnetic_atom": 7.6}]}, "measured": ["Measured: saturation moment per atom 0.333 μB (Fe2P type, polycrystal, 4.2 K, spontaneous moment)."], "ground_state": {"method": "r²SCAN", "program": "dft", "energy_above_hull_meV_per_atom": 0}, "notes_on_the_results": {"notes": ["By their coarse meshes of k-points, the list's energies can be several meV off.", "Spins are opposed in 2/3 of the U–U pairs at 3.64 Å and in all at 3.99 Å.", "This is the lowest state found from 11 collinear starts. The list's distances and energies, per U, are from rougher runs with fewer k-points, on the structure relaxed from parallel spins. With the two compared states relaxed and with the full k-points, this state lies 14.6 meV per U below parallel spins. The list leaves out further states, from +30 up.", "In its magnetic order, a distortion shifts atoms by up to 0.02 Å, which is averaged out in the structure that is given."]}}